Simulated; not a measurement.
{"formula": "LiNbO3", "space_group": "R3c", "property": "relaxed structure and ground state", "method": {"name": "LDA", "program": "dft", "in_general": "The crystal is relaxed with density functional theory in a plane-wave PAW code, using LDA, the local density approximation, with spin. DFT starts from a learned potential's guess (PET-MAD or PET-OMat) where that lies near the starting structure, and from the starting structure too where the guess goes far. A few collinear magnetic orders are tried wherever a moment survives, and the relaxation keeps the starting symmetry unless such an order lowers it. All this is at 0 K, for perfectly ordered crystals, without zero-point energy, spin–orbit coupling, a Hubbard U or long-range dispersion forces.", "caveats": ["Its PAW files were made for PBE, and in tests two programs' LDA formation energies typically differed by 0.01 eV per atom, and by 0.02 in oxides."]}, "structure": {"cell": {"a": 5.067, "c": 13.688}, "sites": [["Li", "6a", 0, 0, 0], ["Nb", "6a", 0, 0, 0.2164], ["O", "18b", 0.0427, 0.3456, 0.2817]], "relaxed_in": "LDA", "starting_structure": "a measured one from the Crystallography Open Database", "before_relaxation": {"space_group": "R3c", "cell": {"a": 5.151, "c": 13.865}, "sites": [["Li", "6a", 0, 0, 0], ["Nb", "6a", 0, 0, 0.2171], ["O", "18b", 0.0478, 0.3428, 0.2812]]}}, "values": {"volume_Å3_per_atom": 10.15, "density_g_per_cm3": 4.84, "formation_energy_eV_per_atom": -2.884, "band_gap_eV": 3.5, "least_direct_gap_eV": 3.53, "magnetic_order": "none"}, "measured": ["Measured at 300 K: a = 5.151 Å and c = 13.865 Å (Boysen and Altorfer, Acta Crystallographica B, 1994; COD 2101175). The relaxed volume is 4.5% smaller. In the measured cell, the relaxed fractional coordinates put every atom within 0.04 Å of its measured place."], "notes_on_the_results": {"notes": ["Relaxed LiNbO₃: space group R3c, 10 atoms in the primitive cell, 10.15 Å³ per atom, 4.84 g/cm³", "Neighbours: Li has 6 O (3 at 2.00 and 3 at 2.21 Å) [LiO₆ octahedron, uneven bonds, angles 75 to 108°]. Nb has 6 O (3 at 1.88 and 3 at 2.08 Å) [NbO₆ octahedron, uneven bonds, angles 81 to 99°]. O has 2 Nb at 1.88 and 2.08 Å and 2 Li at 2.00 and 2.21 Å. The shortest Li–Nb distance is 2.96 Å, Li–Li 3.71 Å and Nb–Nb 3.71 Å.", "Formation energy: −2.884 eV per atom, from bcc Li (space group Im-3m), bcc Nb (space group Im-3m) and O₂ molecules.", "Magnetism: no moments survive from a start with parallel spins.", "Band gap (LDA): 3.50 eV, indirect, from a point near k = (0, 0, 0.5) to a point near k = (0, 0.11, 0.11). At their nearest, the two edges' k-points lie 0.23 Å⁻¹ apart. The least direct gap is 3.53 eV, at Γ. Here k is in the reciprocal axes of the conventional cell."]}, "run_times": {"this_calculation": ["LDA single point, 2 runs (10 atoms): 7 s (108 k-points, spin-polarised) and 7 s (432 k-points) on 4 vCPUs (Intel Xeon).", "LDA relaxation (10 atoms, 108 k-points, 9 steps): 29 s on 4 vCPUs (Intel Xeon).", "LDA single point with band energies, 2 runs (10 atoms, 108 k-points): 3 s (bands at 29 k-points) and 5 s (bands at 66 k-points) on 4 vCPUs (AMD EPYC).", "Together these used 3.4 vCPU-minutes."]}}